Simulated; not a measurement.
{"formula": "CrB2", "space_group": "P6_3/mmc", "property": "Raman spectrum", "method": {"name": "harmonic modes at Γ, from force constants by displacements in r²SCAN", "program": "The DFT code, with our own scripts for the modes and their symmetries", "known_error": "In our tests on 8 metals, half of 23 measured Raman lines were met within 2.1%, but three were 13 to 15% off."}, "notes": ["Only a few kinds of bond are examined in naming a mode's motion, so it may also stretch others.", "The lines' areas aren't calculated.", "The magnetic order has less symmetry than the atoms, and the modes are averaged over its domains, so any splitting that it causes is left out.", "Scattering by magnons is left out.", "The k-points can move a metal's low modes far: in our tests a denser mesh raised one by half in one metal, and made a large imaginary one real in another.", "The remaining notes are on the crystal's structure and ground state.", "r²SCAN puts the magnetic metals Cr, Fe and Co too low in energy beside many of their compounds, so one that has been made can seem unstable, most of all where that element is among its competing phases."], "caution": "Some of these results are doubtful; see the notes after them.", "structure": {"cell": {"a": 2.904, "c": 12.737}, "sites": [["Cr", "4f", "1/3", "2/3", 0.639], ["B", "2b", 0, 0, 0.25], ["B", "2c", "1/3", "2/3", 0.25], ["B", "4f", "1/3", "2/3", 0.025]], "relaxed_in": "r²SCAN", "starting_structure": "a guess, made by putting other elements into another crystal's structure, and relaxing or resizing it with learned potentials"}, "values": {"lines_allowed_by_symmetry": 8, "strongest_line_cm-1": null, "strongest_line_percent_of_area": null, "strongest_line_efficiency_1e-9_per_cm_per_sr": null, "total_efficiency_1e-9_per_cm_per_sr": null, "lines": [{"frequency_cm-1": 157, "symmetry": "E2g", "kinetic_energy_and_motion": "Cr 78%, B 22%"}, {"frequency_cm-1": 273, "symmetry": "E1g", "kinetic_energy_and_motion": "Cr 100%"}, {"frequency_cm-1": 407, "symmetry": "A1g", "kinetic_energy_and_motion": "Cr 100%"}, {"frequency_cm-1": 528, "symmetry": "E2g", "kinetic_energy_and_motion": "B 79%, Cr 21%"}, {"frequency_cm-1": 699, "symmetry": "E1g", "kinetic_energy_and_motion": "B 100%; stretches B–B"}, {"frequency_cm-1": 702, "symmetry": "E2g", "kinetic_energy_and_motion": "B 100%; stretches B–B"}, {"frequency_cm-1": 715, "symmetry": "A1g", "kinetic_energy_and_motion": "B 100%"}, {"frequency_cm-1": 1048, "symmetry": "E2g", "kinetic_energy_and_motion": "B 100%; stretches B–B"}], "optical_modes_by_where_symmetry_allows_them": {"Raman": "2A1g + 2E1g + 4E2g", "infrared": "3A2u + 3E1u", "neither Raman nor infrared": "4B1g + 2B2u + 2E2u"}}, "ground_state": {"method": "r²SCAN", "program": "dft", "energy_above_hull_meV_per_atom": 11, "magnetic_order": "antiferromagnetic", "kind_of_order_is_decided_in_this_method": false}, "notes_on_the_results": {"notes": ["In r²SCAN the crystal has no gap, so any laser would be in resonance.", "A separate calculation of its harmonic spectrum, by frozen waves, found no imaginary mode at its own wavevectors.", "The remaining notes are on the crystal's structure and ground state.", "The crystal lies 11 meV per atom above another structure of this formula, a measured one (COD 1510641) in space group P6/mmm.", "The magnetic order is undecided, since the lowest states are too close to rank with confidence. DFT often gives a metal weak moments that the real one lacks, so this one's may not be real."]}, "run_times": {"this_property": ["r²SCAN finite-difference Γ-point phonons with their ground state (24 atoms, 468 k-points, spin-polarised): 61 min on 16 vCPUs (Intel Xeon)."]}}